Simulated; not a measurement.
{"formula": "Mg2PdO4", "space_group": "Cmmm", "property": "band gap under pressure", "method": {"name": "r²SCAN, from cells of slightly less and more volume with the shape and atoms relaxed, at 0 K", "program": "dft", "known_error": "In our tests of r²SCAN on nine mostly stiff crystals without moments, the gap's dE/d ln V was on average 1.0 eV from the measured one and its dE/dP 7 meV per GPa, though a soft crystal's error per GPa can be many times that."}, "notes": ["The remaining notes are on the crystal's structure and ground state.", "In our tests on compounds of Rh, Ir, Pd, Pt or Au with oxygen or a halogen, the gap in r²SCAN was typically 30 to 50% narrower than HSE06's, which may itself be too wide."], "caution": "Some of these results are doubtful; see the notes after them.", "structure": {"cell": {"a": 5.951, "b": 8.487, "c": 3.001}, "sites": [["Mg", "4e", 0.25, 0.25, 0], ["Pd", "2c", 0.5, 0, 0.5], ["O", "4g", 0.2777, 0, 0], ["O", "4j", 0, 0.2635, 0.5]], "relaxed_in": "r²SCAN", "starting_structure": "a guess, made by putting other elements into another crystal's structure, and relaxing or resizing it with learned potentials"}, "values": {"gap_slope_with_pressure_meV_per_GPa": -2.7, "gap_slope_with_log_volume_eV": 0.32, "least_direct_gap_slope_with_log_volume_eV": 0.32, "hydrostatic_bulk_modulus_GPa": 121}, "ground_state": {"method": "r²SCAN", "program": "dft", "energy_above_hull_meV_per_atom": 0, "band_gap_eV": 1.99, "magnetic_order": "none"}, "notes_on_the_results": {"notes": ["With 2% less and more volume (steps of 0.02 in ln V), and the shape and atoms relaxed, the pressure changes by +2.53 and −2.33 GPa, which is a bulk modulus of 121 GPa. Each 1% of volume changes a by 0.44%, b by 0.32% and c by 0.25%.", "The r²SCAN gap changes by −7 meV when squeezed and by +6 meV when stretched, so dE/d ln V is 0.32 eV and dE/dP is −2.7 meV per GPa.", "The gap stays direct, so the least direct gap has nearly the same slope.", "A slope of under 1 eV in the volume is within the method's error, so even its sign is unsure."]}, "run_times": {"this_property": ["r²SCAN relaxation in a fixed cell, 6 runs (7 atoms, 540 k-points): from 7 s (2 steps) to 14 s (3 steps) on 16 vCPUs, summing to 52 s.", "r²SCAN single point with band energies, 3 runs (7 atoms, 120 k-points): from 6 s to 8 s (both of those: bands at 72 k-points) on 4 vCPUs (AMD EPYC), summing to 21 s.", "Together these used 15 vCPU-minutes."]}}